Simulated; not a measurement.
{"formula": "KNa2CoO4", "space_group": "I-42m", "property": "electric field gradients and quadrupole couplings", "method": {"name": "r²SCAN+U (U = 2.3 eV on Co)", "program": "dft", "known_error": "In our tests on 74 crystals, none a known magnet or with a U, 83 quadrupole couplings lay typically 10% from the measured ones, but small ones can be far off, and in four salts with nearly degenerate d orbitals Fe's Mössbauer splittings were mostly 1.6 to 3 times too large."}, "notes": ["The gradients are for atoms at rest. Vzz is the tensor's principal value of largest size. A coupling is the size of eQVzz/h, for the isotope's tabulated quadrupole moment Q (Stone, IAEA, INDC(NDS)-0833, 2021).", "The remaining notes are on the crystal's structure and ground state.", "In our tests on oxides, the gap in r²SCAN with a U missed measured ones by 0.5 eV on average, and was about as often too wide as too narrow.", "r²SCAN+U can choose the wrong magnetic order, or give one to a crystal that really has none."], "caution": "The crystal's structure or ground state is in some doubt; see the notes after the results.", "structure": {"cell": {"a": 5.805, "c": 6.905}, "sites": [["K", "2a", 0, 0, 0], ["Na", "4d", 0, 0.5, 0.25], ["Co", "2b", 0, 0, 0.5], ["O", "8i", 0.186, 0.186, 0.3818]], "relaxed_in": "r²SCAN+U (U = 2.3 eV on Co)", "starting_structure": "a calculated one from the Alexandria database"}, "values": {"sites": {"K": {"Vzz_1e21_V_per_m2": 1.12, "asymmetry": 0.0, "isotope": "39K", "quadrupole_coupling_size_MHz": 1.64, "highest_NQR_line_MHz": 0.819}, "Na": {"Vzz_1e21_V_per_m2": 1.6, "asymmetry": 0.0, "Vzz_axis": "along c", "isotope": "23Na", "quadrupole_coupling_size_MHz": 4.03, "highest_NQR_line_MHz": 2.02}, "Co": {"Vzz_1e21_V_per_m2": 0.081, "asymmetry": 0.0, "isotope": "59Co", "quadrupole_coupling_size_MHz": 0.822, "highest_NQR_line_MHz": 0.176}, "O": {"Vzz_1e21_V_per_m2": 8.02, "asymmetry": 0.56, "isotope": "17O", "quadrupole_coupling_size_MHz": 4.97, "highest_NQR_line_MHz": 1.41}}}, "ground_state": {"method": "r²SCAN+U", "program": "dft", "energy_above_hull_meV_per_atom": 90, "magnetic_order": "antiferromagnetic"}, "notes_on_the_results": {"notes": ["The gradients are those of the magnetic state, whose order, uneven filling of the orbitals or slight distortion can give a site a gradient or an asymmetry that the structure's symmetry forbids. Where it makes a site's atoms differ, the largest is given. Vzz runs from +0.02 to +0.08 at Co. An NQR line leaves out the hyperfine field of that order, which would split it.", "The remaining notes are on the crystal's structure and ground state.", "The electrons with a U may settle in several states, and this is the lowest that a search found in this cell."]}, "run_times": {"this_property": ["r²SCAN+U single point with electric field gradients (32 atoms, 5×5×5 k-mesh, spin-polarised): 59 s on 16 vCPUs (Intel Xeon)."]}}